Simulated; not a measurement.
{"step": "RhCl(PF3)2* + BH2* → Rh(PF3)2* + BH2Cl*", "face": "Rh(111)", "about": "Part of a network of reactions for the thermal atomic layer deposition of Rh on itself. The slab was cut from the crystal at rev-vdW-DF2's lattice (a = 3.811 Å), and is 6.6 Å thick, with its lowest 50% of atoms held. In rev-vdW-DF2's tests of this slab with Cl, CO and an adatom, a finer k-mesh than the energies' moved an energy of adsorption by up to 0.01 eV (0.6%), a wider cell (where the site was the same) by 0.04 eV (2.1%), and more held layers by 0.06 eV (3.0%), where the percentages are of those energies' mean size. The clean slab has no moment in rev-vdW-DF2, but r²SCAN+rVV10 has a magnetic state that is 3 meV an atom lower, which isn't used.", "method": "Plane-wave PAW DFT in our DFT code. rev-vdW-DF2 made the structures and vibrations, from starts that learned potentials proposed, and r²SCAN+rVV10, optB88-vdW and RPBE are single points on those structures. optB88-vdW is close kin to rev-vdW-DF2, so their agreement shows little, and RPBE has no dispersion, so it binds large fragments too weakly. A star marks what is adsorbed. Each fragment is alone in its cell on a clean face, where a film that grows is crowded and rough. Energies are electronic, with no zero-point energy unless they say so. The slab is Rh100, with its lowest 50 atoms held, in a cell of 1.57 nm² by 25 Å, with a dipole correction. Its k-mesh is 2×2 shifted for structures and 3×3 for energies, which are extrapolated from a Gaussian smearing of 0.2 eV. Each energy had a search for lower electronic states. rev-vdW-DF2's also tested for a magnet, and the other methods have spin only where it found one. Wavenumbers are with the slab held still, so by the reduced mass the stretch of a bond to one of its atoms is too low, by up to about half where that atom is much the lighter. Reactants and products are each at their lowest found, and apart, from runs that aren't among those timed here. For a metal complex that any cycle doses, a whole silane, H2, O2, O3 and N2O, that is only among the forms in which it lands from the gas. Atoms count as bonded within 1.22 times the sum of their covalent radii plus 0.1 Å, and hollows of different stacking aren't told apart.", "search": "The learned potential PET-MAD began 18 scans and 40 guesses with the bonds half made, and refined the lowest, which it also tried at 24 other places. Another learned potential climbed from 32 copies of the lowest tops. DFT tried 2 of the lowest paths, and a lower one may exist. Moves between sites and conformers are taken to be faster than the step. One calculator jumped between all these structures, which is the likely cause of any warning on its trajectory's energy.", "known_errors": ["Against 15 barriers of small molecules on Ru, Rh, Ir and NiAl, derived from measurements (three are those of functionals that match molecular beams, one of them RPBE), the mean absolute error was 0.41 eV (46% of the mean size) in rev-vdW-DF2, 0.50 (55%) in r²SCAN+rVV10, 0.35 (39%) in optB88-vdW and 0.16 (18%) in RPBE. On average rev-vdW-DF2 put the 7 from the gas 0.56 eV (77%) too low, the 5 splittings on the surface 0.29 eV (31%) too low and the 3 recombinations 0.28 eV (22%) too high. In rev-vdW-DF2, 29 differences between them of over 0.2 eV (0.87 on average) were 58% off, and 86% had the right sign. So rev-vdW-DF2 missed our pass mark (0.2 eV and 25%, with differences under 50% off and 85% right in sign). RPBE met it. Trends between faces are barely tested. No measured case had a halogen, a precursor or a large ligand, or was on Mo or a silicide.", "In all 26 whole reactions that were checked against tabulated enthalpies (of metal halides, carbonyls and RuO₄), all four methods put the way from the gaseous precursor to the film too far uphill, by a mean 1.6 to 1.9 eV a molecule (47% to 57% of the mean size). Their spread doesn't show this error, and how it's shared among the steps is unknown.", "A random 162 steps were searched again on PET-MAD alone, about three times as hard and from another seed. In rev-vdW-DF2 its top was over 0.1 eV lower (about 14% of a typical barrier) in 24, and that much higher in 11. Only 10 of the lower ones were converged saddles that lead to the products, and those were at most 0.5 eV lower.", "As a test of the program alone, VASP made r²SCAN+rVV10 single points on the same structures for 1099 steps of smaller fragments without spin. Its barriers differed from our DFT code's by a mean 0.004 eV (0.6% of their mean size), and by at most 0.03."], "outcome": "The top is a saddle that was converged on DFT's forces, with a negative curvature along its mode. DFT relaxations from its two sides gave the structures before and after it. Those could stop at 0.05 eV/Å, so either may be a shelf and no true minimum.", "top_above_the_reactants_eV": {"rev-vdW-DF2": 0.46, "r²SCAN+rVV10": 0.62, "optB88-vdW": 0.47, "RPBE": 0.37, "range": "0.25 eV, 52% of their mean size (0.16 eV without RPBE)"}, "reaction_energy_eV": {"rev-vdW-DF2": 0.32, "r²SCAN+rVV10": 0.46, "optB88-vdW": 0.36, "RPBE": -0.01, "range": "0.47 eV, 163% of their mean size (0.14 eV without RPBE)", "signs": "too near zero to tell"}, "rates": {"about": "By transition-state theory, at kT/h over the highest in free energy of the top and the two sides, with no tunnelling, diffusion or count of equivalent paths. Where two fragments meet, a constant is per site, and is to be multiplied by both coverages. The adsorbate's atoms vibrate harmonically on a rigid slab, with imaginary modes and those under 50 cm⁻¹ raised to that, which understates the entropy of what is loosely bound.", "°C": [200, 300, 400], "forward": {"rev-vdW-DF2_zero_point_change_to_the_top_eV": 0.01, "rev-vdW-DF2_prefactor_over_the_top_at_300_°C_per_s": "6.4e+12", "log10_rate_constant_per_s": {"rev-vdW-DF2": [7.9, 8.7, 9.3], "r²SCAN+rVV10": [6.2, 7.3, 8.1], "optB88-vdW": [7.7, 8.6, 9.2], "RPBE": [8.8, 9.5, 10.0], "range": [2.6, 2.2, 1.9], "range_without_RPBE": [1.7, 1.4, 1.2]}}, "backward": {"rev-vdW-DF2_zero_point_change_to_the_top_eV": -0.02, "rev-vdW-DF2_prefactor_over_the_top_at_300_°C_per_s": "1.6e+12", "log10_rate_constant_per_s": {"rev-vdW-DF2": [10.9, 11.1, 11.3], "r²SCAN+rVV10": [10.6, 10.9, 11.1], "optB88-vdW": [11.1, 11.4, 11.5], "RPBE": [8.3, 9.0, 9.5], "range": [2.8, 2.4, 2.0], "range_without_RPBE": [0.5, 0.5, 0.4]}}}, "in_rev-vdW-DF2": {"apart": {"RhCl(PF3)2*": "Rh to 3 Rh; Cl to 1 Rh; P to 1 Rh", "BH2*": "B to 3 Rh; H to 1 Rh", "Rh(PF3)2*": "Rh to 3 Rh", "BH2Cl*": "B to 3 Rh; H to 1 Rh (×2); Cl to 1 Rh"}, "along_the_path": {"before": {"eV_against_the_top_on_the_structures_mesh": -0.03, "parting_Rh1–Cl2_Å": 2.48, "forming_Cl2–B11_Å": 2.68, "bonded": "Rh to 3 Rh; Cl to 1 Rh; B to 3 Rh; H to 1 Rh (×2)"}, "top": {"eV_against_the_top_on_the_structures_mesh": 0.0, "parting_Rh1–Cl2_Å": 2.63, "forming_Cl2–B11_Å": 2.3, "bonded": "Rh to 3 Rh; Cl to 1 Rh; B to 3 Rh; H to 1 Rh (×2)"}, "after": {"eV_against_the_top_on_the_structures_mesh": -0.89, "parting_Rh1–Cl2_Å": 4.45, "forming_Cl2–B11_Å": 1.74, "bonded": "Rh to 3 Rh; B to 3 Rh; H to 3 Rh (×2)"}}, "at_the_top": {"bonds_to_the_slab_Å": {"Rh1–Rh(s)": [2.6, 2.6, 2.68], "Cl2–Rh(s)": [2.42], "B11–Rh(s)": [2.07, 2.07, 2.14], "H12–Rh(s)": [1.83], "H13–Rh(s)": [1.84]}, "own_bonds_Å": {"Rh1–Cl2": 2.63, "Rh1–P4": 2.19, "F3–P4": 1.58, "P4–F5": 1.58, "P4–F6": 1.58, "Rh1–P8": 2.19, "F7–P8": 1.58, "P8–F9": 1.58, "P8–F10": 1.58, "Cl2–B11": 2.3, "B11–H12": 1.3, "B11–H13": 1.3}, "bader_charge_e": -0.19, "bader_charges_e": {"Rh1": -0.02, "Cl2": -0.4, "F3": -0.8, "P4": 2.42, "F5": -0.79, "F6": -0.81, "F7": -0.79, "P8": 2.42, "F9": -0.8, "F10": -0.81, "B11": 0.92}, "work_function_eV": {"clean": 5.42, "with_it": 5.52}, "d_band_centre_of_the_bonded_atoms_when_clean_eV": -1.77, "largest_move_of_a_slab_atom_Å": 0.14, "wavenumbers_cm-1": "105i 25 27 28 38 40 66 67 77 93 129 174 176 192 200 217 259 278 323 336 344 350 359 403 434 479 493 565 671 696 783 798 804 811 818 846 1059 1870 1929", "structure_Å": "Rh1 0.00 0.00 2.10; Cl2 -2.25 1.30 2.53; F3 -1.79 -2.37 3.46; P4 -0.33 -1.77 3.34; F5 -0.01 -1.71 4.89; F6 0.44 -3.12 3.04; F7 1.41 0.90 4.90; P8 1.37 1.16 3.35; F9 1.22 2.73 3.41; F10 2.93 1.10 3.10; B11 -3.99 2.31 1.41; H12 -5.00 1.62 1.88; H13 -3.89 3.52 1.88; Rh(s) -1.23 -0.90 0.00; Rh(s) 1.50 -0.86 0.06; Rh(s) 0.17 1.51 0.00; Rh(s) -2.51 1.45 0.13; Rh(s) -5.30 1.43 0.08; Rh(s) -3.89 3.88 0.08"}}, "notes": ["Whatever has over nine atoms other than H is in a wider cell than the rest. Each energy is taken against its own cell's clean slab.", "Past the top further bonds part, to give Rh(PF3)2* + BCl* + 2 H*, so the path doesn't end at the equation's products, and any backward rate follows only from detailed balance."], "run_times": ["a search for a fragment's poses with the learned potential PET-MAD (110 atoms): 782 s on 16 vCPUs (AMD EPYC).", "a search for a step's saddles with the learned potential PET-MAD (113 atoms): 1,783 s on 16 vCPUs (AMD EPYC).", "rev-vdW-DF2 search for a saddle and its ends in our DFT code, with the learned potential PET-MAD choosing the steps (113 atoms): 1,708 s on 16 vCPUs (Intel Xeon).", "rev-vdW-DF2 relaxation of a slab in our DFT code (100 atoms): 59 s on 16 vCPUs (AMD EPYC).", "rev-vdW-DF2 single point on a slab in our DFT code, with a search for lower electronic states, 3 runs (100 to 113 atoms): 37 to 1,048 s each on 16 vCPUs (AMD EPYC).", "r²SCAN+rVV10 single point on a slab in our DFT code, with a search for lower electronic states, 2 runs (100 to 113 atoms): 352 to 501 s each on 16 vCPUs (AMD EPYC, Intel Xeon).", "optB88-vdW single point on a slab in our DFT code, with a search for lower electronic states, 2 runs (100 to 113 atoms): 75 to 233 s each on 16 vCPUs (AMD EPYC, Intel Xeon).", "RPBE single point on a slab in our DFT code, with a search for lower electronic states, 2 runs (100 to 113 atoms): 57 to 258 s each on 16 vCPUs (AMD EPYC, Intel Xeon).", "searches for saddles and their ends with a learned potential, and not DFT (113 atoms): 36 s on one shared H100.", "rev-vdW-DF2 force constants of an adsorbate by finite differences in our DFT code, 3 runs (113 atoms): 724 to 1,715 s each on 16 vCPUs (AMD EPYC)."]}